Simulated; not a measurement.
{"formula": "BaPrAgSe2S", "space_group": "Cmcm", "property": "refractive index and optical absorption", "method": {"name": "r²SCAN+rVV10 by independent particles, moved to HSE06's gap, without excitons, local fields, phonons or spin–orbit coupling", "program": "our DFT code", "known_error": "We have no test with 4f electrons held in the core, and in our tests on 54 other crystals with direct gaps over 1.2 eV, it missed the refractive index measured below the gap by 3% on average."}, "notes": ["The 4f electrons of Pr are held in the core, so every transition from or to them is missing, and the real crystal can absorb light below these onsets.", "The onsets share the error of HSE06's gap. In our tests on 80 compounds of Cu or Ag, HSE06 missed the measured gap by 0.35 eV on average, and was usually too narrow.", "Coordinates of k are in the reciprocal axes of the conventional cell.", "The remaining notes are on the crystal's structure and ground state.", "Pr is calculated as trivalent, with its 4f electrons held in the core, so their moment and levels are left out. Its PAW file is pslibrary's, regenerated with an added f projector that was set by agreement with VASP.", "r²SCAN+rVV10 puts Cu's and Ag's filled d levels too high, so such a compound's gap is typically 0.6 to 1.1 eV too narrow, and can close."], "structure": {"cell": {"a": 4.303, "b": 14.037, "c": 10.718}, "sites": [["Ag", "4c", 0, 0.473, 0.25], ["Ba", "4c", 0, 0.7401, 0.25], ["Pr", "4a", 0, 0, 0], ["Se", "8f", 0, 0.3571, 0.057], ["S", "4c", 0, 0.076, 0.25]], "relaxed_in": "r²SCAN+rVV10", "starting_structure": "a calculated one from the Open Quantum Materials Database"}, "values": {"refractive_index_at_long_wavelengths": 2.54, "electronic_permittivity": 6.48, "refractive_index_at_589_nm": 2.75, "refractive_index_at_589_nm_by_polarisation": {"along a": 2.8, "along b": 2.72, "along c": 2.72}, "birefringence_at_long_wavelengths": 0.058, "birefringence_at_589_nm": 0.085, "abbe_number": null, "onset_of_direct_absorption_at_1_per_μm_eV": 2.56, "onset_above_band_gap_eV": 0.49, "onset_of_direct_absorption_at_10_per_μm_eV": 3.38, "direct_absorption_at_589_nm_per_μm": 0, "efficiency_of_an_ideal_solar_cell_0.5_μm_thick_by_direct_absorption_percent": 8.3}, "ground_state": {"method": "r²SCAN+rVV10", "program": "our DFT code", "energy_above_hull_meV_per_atom": 0, "magnetic_order_without_4f_moments": "none"}, "notes_on_the_results": {"notes": ["Every transition is moved up by 0.50 eV, which makes the least direct gap 2.49 eV, as in HSE06. The band gap in HSE06 is 2.07 eV, and without phonons nothing is absorbed between the two.", "The transition across r²SCAN+rVV10's least direct gap, at a point near k = (0, 0.67, 0), is weak: its Kane energy 2|p|²/m is 0.10 eV, as a mean over polarisations (0.00 along a, 0.00 along b and 0.30 along c). The first transition at that point whose mean Kane energy is 1 eV or more lies 1.06 eV higher.", "Some polarisation reaches 1 per μm at 2.54 eV, and at 2.96 eV all of them do, a spread of 0.42 eV. By axis, it is first reached at 2.54 eV along a, 2.69 eV along b and 2.96 eV along c.", "Up to 9 eV, the mean ε₂, smoothed by 0.1 eV, has peaks of 9.3 at 4.2 eV and 9.0 at 5.8 eV.", "The mean index rises by 0.2336 from 656 to 486 nm, for an Abbe number of 7.5, which doesn't count, since the crystal absorbs at or near those wavelengths.", "Sunlight (AM1.5G) offers 13.0 mA/cm² above the band gap of 2.07 eV, of which a film 500 nm thick on a mirror, with no reflection at its front, absorbs 5.2 by direct transitions. With only the radiative loss of a perfect absorber with that gap, a film's efficiency would be 8.3%. With so indirect a gap a real film also absorbs with a phonon's help, as silicon does, and could be far more efficient."]}, "run_times": {"this_property": ["Our DFT code, HSE06 single point with band energies (12 atoms, 48 k-points, bands at 2 k-points): 74 s on 16 vCPUs (AMD EPYC).", "Our DFT code, r²SCAN+rVV10 single point with independent-particle optics (12 atoms, 81 k-points, 157 bands, k·p interpolation between the k-points): 1.7 min on 4 vCPUs (Intel Xeon).", "Our DFT code, r²SCAN+rVV10 single point with independent-particle optics (12 atoms, 81 k-points, 1 k-point for the optics, 42 empty bands): 77 s on 4 vCPUs (Intel Xeon).", "Together these used 32 vCPU-minutes."]}}